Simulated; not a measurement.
{"material": "amorphous Ga₀.₆Ti₀.₄O₁.₇ on 4H-SiC", "family": "amorphous insulators on GaN and silicon carbide", "design": {"channel": "4H-SiC", "host": "Ga", "guest": "Ti", "share": 0.4, "nitrogen": 0}, "what": "one cell of amorphous Ga₀.₆Ti₀.₄O₁.₇", "formula": "Ga26Ti17O73", "method": "Quenched from the melt with the learned potential PET-MAD, which also gave the vibrations, and relaxed with its cell in r²SCAN (our DFT code). The gap with vibrations is from one snapshot, so its difference from the gap at rest is noisy. A gap is at Γ. It passes over one filled level for every 20 anions, and up to as many empty ones that are spread over fewer than ten atoms. The optical permittivity is from r²SCAN in VASP.", "check_against_measurements": {"summary": "Barriers for holes were compared with 18 photoemission values from three groups, mostly of simple oxides on GaN. A change of insulator within one group's values was 0.63 eV off, against 1.03 eV for predicting no change, but among the metal oxides alone it was hardly better than predicting no change. Barriers for electrons failed the same check (1.6 eV off, no better than no change), and oxynitrides, the interface's own dipole and the other properties are unchecked.", "properties": {"barrier for holes": {"bar": "missed, with an error in a change of 0.63 eV, where 0.5 was allowed and predicting no change gives 1.03", "least_change_taken_as_resolved": "0.65 eV"}}, "failed": {"barrier for electrons": "an error in a change of 1.63 eV, against a bar of 0.50 and 1.60 for predicting no change"}}, "known_limit": "Against 12 measured cases on GaN and SiC, ten of this method's conduction edges were within about 0.8 eV, as often high as low. MgO's was about 3 eV too low, and that of an oxide of Al and Ti 1.5 eV too high. So a change in the barrier for electrons between insulators was no better than predicting none.", "caveats": ["By our own rule, a cell is partly crystallised if its cations' strongest Bragg peak is over half a perfect crystal's. Glassy ones have 0.15 to 0.4 of it, and some lie between.", "The hybrid's gaps of these glasses can miss those of real films by about 2 eV either way. Silica's is 9.9 eV against a measured 8.9 (Afanas'ev and Stesmans, 2000), and MgO's barriers on GaN are 2.3 eV for holes and 0.1 for electrons, against a measured 1.2 and 2.8 (Supardan and colleagues, 2019)."], "quench_ps": 14.7, "partly_crystallised": false, "density_g_cm3": 4.148, "optical_permittivity_zz": 3.781, "gap_ev": {"r2scan": 3.443, "hse06": 4.675, "dielectric_dependent_pbe0": 5.589, "dielectric_dependent_pbe0_with_vibrations": 5.636}, "cations": {"Ga": {"anions_around": 4.385, "median_bond_angstrom": 1.873}, "Ti": {"anions_around": 5.294, "median_bond_angstrom": 1.932}}, "largest_force_left_ev_angstrom": 0.017, "structure_from_learned_potential": {"lattice_angstrom": [[11.491, 0.0, 0.0], [0.0, 11.491, 0.0], [0.0, 0.0, 11.491]], "sites_fractional": [["O", 0.2941, 0.0076, 0.1479], ["Ga", 0.4561, 0.2096, 0.8316], ["O", 0.2077, 0.2381, 0.7722], ["O", 0.5447, 0.5247, 0.4404], ["Ga", 0.2296, 0.568, 0.8316], ["O", 0.6641, 0.9467, 0.957], ["Ti", 0.1612, 0.5459, 0.5577], ["Ti", 0.8973, 0.0, 0.2088], ["Ti", 0.6605, 0.4258, 0.5184], ["O", 0.6258, 0.4481, 0.6621], ["O", 0.4941, 0.0772, 0.0728], ["Ga", 0.7087, 0.3906, 0.9656], ["O", 0.4791, 0.5589, 0.0474], ["Ti", 0.8206, 0.2307, 0.1689], ["O", 0.878, 0.5775, 0.744], ["Ti", 0.2053, 0.3331, 0.8986], ["Ga", 0.0795, 0.0358, 0.51], ["Ga", 0.2003, 0.6595, 0.2623], ["O", 0.3544, 0.61, 0.2423], ["Ti", 0.2293, 0.0408, 0.7996], ["O", 0.0895, 0.2821, 0.9857], ["O", 0.3451, 0.4553, 0.8496], ["O", 0.4376, 0.7869, 0.089], ["O", 0.2035, 0.8407, 0.5424], ["O", 0.4447, 0.7187, 0.4303], ["Ti", 0.5957, 0.7463, 0.7599], ["O", 0.5579, 0.38, 0.9049], ["O", 0.2766, 0.6775, 0.9351], ["Ti", 0.4187, 0.407, 0.0138], ["O", 0.2092, 0.2281, 0.1733], ["O", 0.1232, 0.5028, 0.2297], ["Ti", 0.5273, 0.3102, 0.2901], ["O", 0.2238, 0.6351, 0.6882], ["O", 0.8702, 0.8752, 0.1019], ["O", 0.613, 0.9092, 0.7129], ["O", 0.9577, 0.4272, 0.4079], ["O", 0.906, 0.6243, 0.2351], ["Ga", 0.9543, 0.4363, 0.7796], ["Ti", 0.0966, 0.1432, 0.067], ["O", 0.7136, 0.2505, 0.0398], ["O", 0.0473, 0.1965, 0.5034], ["Ga", 0.1811, 0.9258, 0.2407], ["Ga", 0.3287, 0.0978, 0.4186], ["O", 0.5143, 0.9024, 0.264], ["Ga", 0.9443, 0.3207, 0.5249], ["Ga", 0.8709, 0.6334, 0.5941], ["Ti", 0.5449, 0.9749, 0.8304], ["O", 0.7769, 0.3013, 0.4984], ["O", 0.2872, 0.8177, 0.3001], ["O", 0.4536, 0.3094, 0.7077], ["O", 0.2237, 0.606, 0.4189], ["Ga", 0.8082, 0.9049, 0.4707], ["O", 0.89, 0.9098, 0.3337], ["O", 0.0209, 0.6095, 0.5503], ["Ga", 0.8093, 0.8512, 0.9494], ["Ga", 0.158, 0.2377, 0.6184], ["O", 0.6948, 0.0368, 0.4608], ["O", 0.7442, 0.0558, 0.1463], ["O", 0.5951, 0.1326, 0.8651], ["O", 0.5919, 0.6933, 0.6132], ["Ga", 0.3313, 0.8348, 0.4565], ["Ga", 0.6148, 0.5653, 0.151], ["O", 0.1351, 0.3969, 0.5838], ["Ga", 0.7465, 0.1755, 0.4044], ["Ga", 0.5677, 0.952, 0.4048], ["O", 0.353, 0.2526, 0.9485], ["O", 0.6626, 0.2246, 0.2765], ["O", 0.8495, 0.4342, 0.9035], ["O", 0.2435, 0.8898, 0.7977], ["O", 0.4195, 0.1594, 0.3036], ["O", 0.154, 0.0651, 0.9436], ["Ti", 0.3815, 0.538, 0.4015], ["O", 0.7526, 0.572, 0.4951], ["Ga", 0.2366, 0.3887, 0.2045], ["Ga", 0.3603, 0.1639, 0.1488], ["O", 0.4225, 0.9722, 0.476], ["O", 0.6015, 0.4327, 0.2368], ["O", 0.6674, 0.8255, 0.4311], ["O", 0.3489, 0.4755, 0.5487], ["O", 0.8732, 0.148, 0.3066], ["Ga", 0.82, 0.6001, 0.9044], ["O", 0.2663, 0.4323, 0.0512], ["Ga", 0.4066, 0.3247, 0.5557], ["Ga", 0.9536, 0.7365, 0.1327], ["O", 0.8668, 0.9391, 0.8303], ["Ga", 0.1849, 0.7925, 0.6889], ["O", 0.4519, 0.3043, 0.1347], ["Ga", 0.4548, 0.7413, 0.2539], ["O", 0.1036, 0.7685, 0.1911], ["O", 0.7233, 0.7293, 0.8569], ["O", 0.3964, 0.0598, 0.796], ["O", 0.1079, 0.4635, 0.8389], ["Ti", 0.6494, 0.0929, 0.0279], ["O", 0.9403, 0.3188, 0.6821], ["O", 0.714, 0.5414, 0.03], ["Ti", 0.9622, 0.4824, 0.2655], ["O", 0.0326, 0.7938, 0.7306], ["O", 0.9363, 0.98, 0.558], ["O", 0.3, 0.2097, 0.5299], ["O", 0.828, 0.7904, 0.5974], ["Ti", 0.6178, 0.6736, 0.4591], ["O", 0.1875, 0.0207, 0.3885], ["O", 0.8794, 0.374, 0.1804], ["Ga", 0.4375, 0.9397, 0.1303], ["O", 0.5049, 0.617, 0.8162], ["O", 0.15, 0.06, 0.6567], ["Ga", 0.5, 0.4579, 0.7701], ["O", 0.541, 0.3096, 0.4637], ["O", 0.9345, 0.1511, 0.0881], ["O", 0.6031, 0.675, 0.2616], ["Ti", 0.4267, 0.6911, 0.9556], ["O", 0.4836, 0.8248, 0.8668], ["O", 0.9126, 0.7068, 0.9779], ["Ti", 0.9205, 0.8865, 0.6962], ["O", 0.0598, 0.011, 0.1819], ["O", 0.3525, 0.3981, 0.3217]]}, "structure_after_r2scan": {"lattice_angstrom": [[11.273, 0.096, -0.119], [0.096, 11.665, 0.028], [-0.119, 0.028, 11.555]], "sites_fractional": [["O", 0.2944, 0.0088, 0.1525], ["Ga", 0.4538, 0.2088, 0.8264], ["O", 0.2053, 0.2354, 0.7725], ["O", 0.5489, 0.5274, 0.4388], ["Ga", 0.227, 0.5665, 0.8323], ["O", 0.6628, 0.9471, 0.9577], ["Ti", 0.1658, 0.5431, 0.5582], ["Ti", 0.8965, 0.9975, 0.2072], ["Ti", 0.6632, 0.429, 0.5203], ["O", 0.6235, 0.4499, 0.6622], ["O", 0.4922, 0.0763, 0.073], ["Ga", 0.7129, 0.3908, 0.9709], ["O", 0.4757, 0.5586, 0.0471], ["Ti", 0.8205, 0.229, 0.1715], ["O", 0.8761, 0.5819, 0.7494], ["Ti", 0.2036, 0.3309, 0.8969], ["Ga", 0.076, 0.0416, 0.5084], ["Ga", 0.1956, 0.6574, 0.2635], ["O", 0.3534, 0.6121, 0.2437], ["Ti", 0.2266, 0.0392, 0.7989], ["O", 0.0876, 0.279, 0.982], ["O", 0.345, 0.4546, 0.85], ["O", 0.4351, 0.7872, 0.0882], ["O", 0.2071, 0.8376, 0.5444], ["O", 0.4469, 0.7181, 0.4297], ["Ti", 0.5904, 0.7456, 0.7612], ["O", 0.5598, 0.3833, 0.907], ["O", 0.2726, 0.6768, 0.9331], ["Ti", 0.4205, 0.4048, 0.0139], ["O", 0.2082, 0.2287, 0.1724], ["O", 0.1213, 0.5023, 0.2257], ["Ti", 0.5275, 0.3124, 0.2897], ["O", 0.2288, 0.6323, 0.6886], ["O", 0.8663, 0.8738, 0.1022], ["O", 0.6106, 0.9063, 0.7152], ["O", 0.9605, 0.4324, 0.4053], ["O", 0.8992, 0.6225, 0.2332], ["Ga", 0.951, 0.4392, 0.7794], ["Ti", 0.0965, 0.1426, 0.0646], ["O", 0.71, 0.2503, 0.0415], ["O", 0.046, 0.2003, 0.5046], ["Ga", 0.1818, 0.9274, 0.2436], ["Ga", 0.3303, 0.097, 0.4221], ["O", 0.5154, 0.9007, 0.2619], ["Ga", 0.947, 0.3291, 0.5233], ["Ga", 0.8723, 0.6364, 0.6001], ["Ti", 0.5433, 0.9715, 0.8317], ["O", 0.7789, 0.3036, 0.4921], ["O", 0.287, 0.8183, 0.3027], ["O", 0.4547, 0.3112, 0.707], ["O", 0.2218, 0.6047, 0.4182], ["Ga", 0.8128, 0.9041, 0.4676], ["O", 0.8947, 0.9081, 0.3323], ["O", 0.0226, 0.6073, 0.5557], ["Ga", 0.8085, 0.8481, 0.9488], ["Ga", 0.1624, 0.2374, 0.6177], ["O", 0.6982, 0.0367, 0.4556], ["O", 0.7436, 0.0571, 0.1468], ["O", 0.5946, 0.1305, 0.8647], ["O", 0.5936, 0.6952, 0.6144], ["Ga", 0.334, 0.8346, 0.458], ["Ga", 0.6144, 0.5661, 0.1522], ["O", 0.1381, 0.3952, 0.5842], ["Ga", 0.7516, 0.1747, 0.4049], ["Ga", 0.5701, 0.9524, 0.4009], ["O", 0.3566, 0.2566, 0.9441], ["O", 0.6661, 0.2273, 0.2766], ["O", 0.8503, 0.4352, 0.9045], ["O", 0.2441, 0.8903, 0.7961], ["O", 0.4225, 0.1595, 0.3101], ["O", 0.153, 0.0647, 0.942], ["Ti", 0.383, 0.5374, 0.3981], ["O", 0.7556, 0.5722, 0.5002], ["Ga", 0.2345, 0.3871, 0.2], ["Ga", 0.3618, 0.1605, 0.157], ["O", 0.4251, 0.97, 0.4746], ["O", 0.597, 0.434, 0.2349], ["O", 0.6701, 0.8251, 0.4314], ["O", 0.3514, 0.4759, 0.5453], ["O", 0.8781, 0.144, 0.3066], ["Ga", 0.8181, 0.5993, 0.9087], ["O", 0.2641, 0.4298, 0.0481], ["Ga", 0.4091, 0.326, 0.5544], ["Ga", 0.9491, 0.7353, 0.1355], ["O", 0.8646, 0.9327, 0.8291], ["Ga", 0.1897, 0.789, 0.6893], ["O", 0.449, 0.2997, 0.1361], ["Ga", 0.4533, 0.7432, 0.2536], ["O", 0.0997, 0.7669, 0.1937], ["O", 0.7181, 0.7285, 0.8616], ["O", 0.3945, 0.0609, 0.7951], ["O", 0.1066, 0.4627, 0.8391], ["Ti", 0.6476, 0.0949, 0.0249], ["O", 0.9328, 0.3288, 0.6784], ["O", 0.7153, 0.5399, 0.0332], ["Ti", 0.9592, 0.4821, 0.262], ["O", 0.0358, 0.7919, 0.7326], ["O", 0.9358, 0.9815, 0.5575], ["O", 0.3048, 0.2093, 0.531], ["O", 0.8327, 0.7922, 0.5965], ["Ti", 0.6194, 0.6758, 0.4614], ["O", 0.1865, 0.0227, 0.3904], ["O", 0.8781, 0.3713, 0.1802], ["Ga", 0.4389, 0.9383, 0.1266], ["O", 0.5003, 0.618, 0.8167], ["O", 0.1518, 0.0607, 0.6538], ["Ga", 0.4993, 0.4587, 0.7714], ["O", 0.5424, 0.315, 0.4623], ["O", 0.933, 0.152, 0.0862], ["O", 0.6042, 0.6747, 0.2608], ["Ti", 0.4252, 0.6903, 0.956], ["O", 0.4804, 0.8247, 0.8673], ["O", 0.912, 0.7051, 0.9808], ["Ti", 0.923, 0.8873, 0.696], ["O", 0.0601, 0.0096, 0.178], ["O", 0.3519, 0.4, 0.3187]]}, "run_times": ["r²SCAN and HSE06 on the channel's crystal in our DFT code (8 atoms): 8 s on 16 vCPUs (Intel Xeon).", "melt, quench and vibrations of the glass with PET-MAD, 6 runs (116 atoms): 2,229 to 3,043 s each on 4 vCPUs (AMD EPYC).", "r²SCAN relaxation of the glass in our DFT code, 6 runs (116 atoms): 221 to 448 s each on 16 vCPUs (AMD EPYC).", "levels of the glass in our DFT code, once with HSE06 and twice with dielectric-dependent PBE0, 6 runs (116 atoms): 527 to 951 s each on 16 vCPUs (AMD EPYC, Intel Xeon).", "melt and quench of the insulator on the channel with PET-MAD, 10 runs (288 atoms): 1,259 to 1,752 s each on 16 vCPUs (AMD EPYC).", "r²SCAN relaxation of the stack in our DFT code, 10 runs (384 atoms): 227 to 689 s each on 16 vCPUs (AMD EPYC, Intel Xeon)."]}